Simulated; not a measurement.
{"material": "amorphous P₀.₉Ta₀.₁O₂.₅ on GaN", "family": "amorphous insulators on GaN and silicon carbide", "design": {"channel": "GaN", "host": "P", "guest": "Ta", "share": 0.1, "nitrogen": 0}, "what": "one cell of amorphous P₀.₉Ta₀.₁O₂.₅", "formula": "Ta3O75P27", "method": "Quenched from the melt with the learned potential PET-MAD, which also gave the vibrations, and relaxed with its cell in r²SCAN (our DFT code). The gap with vibrations is from one snapshot, so its difference from the gap at rest is noisy. A gap is at Γ. It passes over one filled level for every 20 anions, and up to as many empty ones that are spread over fewer than ten atoms. The optical permittivity is from r²SCAN in VASP.", "check_against_measurements": {"summary": "Barriers for holes were compared with 18 photoemission values from three groups, mostly of simple oxides on GaN. A change of insulator within one group's values was 0.63 eV off, against 1.03 eV for predicting no change, but among the metal oxides alone it was hardly better than predicting no change. Barriers for electrons failed the same check (1.6 eV off, no better than no change), and oxynitrides, the interface's own dipole and the other properties are unchecked.", "properties": {"barrier for holes": {"bar": "missed, with an error in a change of 0.63 eV, where 0.5 was allowed and predicting no change gives 1.03", "least_change_taken_as_resolved": "0.65 eV"}}, "failed": {"barrier for electrons": "an error in a change of 1.63 eV, against a bar of 0.50 and 1.60 for predicting no change"}}, "known_limit": "Against 12 measured cases on GaN and SiC, ten of this method's conduction edges were within about 0.8 eV, as often high as low. MgO's was about 3 eV too low, and that of an oxide of Al and Ti 1.5 eV too high. So a change in the barrier for electrons between insulators was no better than predicting none.", "caveats": ["By our own rule, a cell is partly crystallised if its cations' strongest Bragg peak is over half a perfect crystal's. Glassy ones have 0.15 to 0.4 of it, and some lie between.", "The hybrid's gaps of these glasses can miss those of real films by about 2 eV either way. Silica's is 9.9 eV against a measured 8.9 (Afanas'ev and Stesmans, 2000), and MgO's barriers on GaN are 2.3 eV for holes and 0.1 for electrons, against a measured 1.2 and 2.8 (Supardan and colleagues, 2019)."], "quench_ps": 14.1, "partly_crystallised": false, "density_g_cm3": 2.374, "optical_permittivity_zz": 2.107, "gap_ev": {"r2scan": 3.797, "hse06": 4.993, "dielectric_dependent_pbe0": 7.993, "dielectric_dependent_pbe0_with_vibrations": 7.922}, "cations": {"P": {"anions_around": 4.0, "median_bond_angstrom": 1.566}, "Ta": {"anions_around": 6.0, "median_bond_angstrom": 1.987}}, "largest_force_left_ev_angstrom": 0.07, "structure_from_learned_potential": {"lattice_angstrom": [[12.676, 0.0, 0.0], [0.0, 12.676, 0.0], [0.0, 0.0, 12.676]], "sites_fractional": [["O", 0.1276, 0.9933, 0.7429], ["O", 0.6388, 0.348, 0.6408], ["O", 0.8818, 0.0667, 0.9687], ["O", 0.1182, 0.9862, 0.1289], ["O", 0.7466, 0.2051, 0.7288], ["O", 0.0813, 0.8042, 0.0475], ["O", 0.5973, 0.2014, 0.8545], ["O", 0.8008, 0.442, 0.463], ["P", 0.6193, 0.21, 0.3513], ["O", 0.3242, 0.3419, 0.7323], ["P", 0.7551, 0.3218, 0.6644], ["O", 0.3759, 0.0705, 0.6905], ["O", 0.9876, 0.718, 0.5491], ["Ta", 0.7921, 0.5825, 0.4083], ["O", 0.5143, 0.213, 0.0404], ["O", 0.7979, 0.2704, 0.5571], ["P", 0.6457, 0.146, 0.7549], ["O", 0.8324, 0.9439, 0.308], ["O", 0.6244, 0.5494, 0.6365], ["O", 0.505, 0.9692, 0.5327], ["P", 0.1924, 0.2749, 0.345], ["P", 0.5483, 0.5761, 0.3257], ["P", 0.1743, 0.721, 0.294], ["O", 0.2439, 0.1229, 0.0484], ["O", 0.679, 0.3064, 0.4052], ["O", 0.6441, 0.8552, 0.8891], ["P", 0.1382, 0.0809, 0.0451], ["O", 0.2188, 0.8677, 0.6118], ["O", 0.7263, 0.5369, 0.0654], ["O", 0.7732, 0.9115, 0.1189], ["P", 0.8716, 0.7482, 0.5903], ["O", 0.8256, 0.3926, 0.7179], ["O", 0.3359, 0.0848, 0.471], ["O", 0.8633, 0.2391, 0.0836], ["O", 0.5765, 0.0369, 0.9614], ["O", 0.0419, 0.1518, 0.0572], ["P", 0.2628, 0.4266, 0.426], ["O", 0.506, 0.4607, 0.3274], ["O", 0.6285, 0.5884, 0.4116], ["P", 0.6021, 0.9573, 0.8676], ["O", 0.6733, 0.0305, 0.7908], ["O", 0.4196, 0.126, 0.8804], ["O", 0.5969, 0.5926, 0.2137], ["O", 0.8628, 0.7676, 0.7017], ["P", 0.212, 0.0729, 0.4538], ["P", 0.3857, 0.7263, 0.4095], ["P", 0.5178, 0.3784, 0.2264], ["O", 0.2967, 0.5268, 0.3837], ["O", 0.963, 0.8744, 0.1848], ["O", 0.8367, 0.8445, 0.5153], ["Ta", 0.7489, 0.8558, 0.397], ["O", 0.1898, 0.6614, 0.9536], ["P", 0.5446, 0.8887, 0.4536], ["P", 0.1295, 0.9411, 0.6152], ["O", 0.4446, 0.8385, 0.3987], ["O", 0.6354, 0.4017, 0.1898], ["O", 0.9417, 0.6081, 0.3915], ["O", 0.9049, 0.0628, 0.1698], ["O", 0.4631, 0.4381, 0.6106], ["O", 0.0987, 0.7294, 0.3924], ["O", 0.5452, 0.4367, 0.7957], ["O", 0.5701, 0.1384, 0.6648], ["P", 0.6939, 0.5139, 0.1712], ["P", 0.1716, 0.9552, 0.8458], ["O", 0.019, 0.9262, 0.5878], ["O", 0.1681, 0.0568, 0.5672], ["O", 0.2957, 0.9812, 0.8495], ["O", 0.6225, 0.809, 0.4983], ["O", 0.1769, 0.1926, 0.438], ["O", 0.2877, 0.753, 0.3387], ["P", 0.1954, 0.7717, 0.9797], ["O", 0.1174, 0.0196, 0.9328], ["O", 0.1601, 0.8381, 0.8653], ["O", 0.1465, 0.381, 0.3991], ["O", 0.166, 0.6307, 0.2255], ["O", 0.1628, 0.241, 0.2408], ["O", 0.8806, 0.2758, 0.3744], ["O", 0.3774, 0.6868, 0.5154], ["P", 0.5258, 0.1517, 0.9466], ["O", 0.1035, 0.5599, 0.5039], ["O", 0.2758, 0.8389, 0.0295], ["P", 0.037, 0.6431, 0.4631], ["O", 0.5509, 0.163, 0.4434], ["P", 0.393, 0.0353, 0.8009], ["O", 0.8045, 0.6558, 0.5393], ["O", 0.5291, 0.2702, 0.2861], ["O", 0.4062, 0.2572, 0.5732], ["O", 0.4584, 0.6584, 0.3279], ["O", 0.147, 0.8315, 0.2374], ["P", 0.0774, 0.8732, 0.1459], ["P", 0.9072, 0.1363, 0.0577], ["Ta", 0.455, 0.1203, 0.5514], ["P", 0.3672, 0.3634, 0.629], ["O", 0.7718, 0.5222, 0.2649], ["P", 0.8007, 0.3204, 0.4419], ["O", 0.4874, 0.9554, 0.8071], ["O", 0.6835, 0.1368, 0.2924], ["O", 0.4319, 0.3893, 0.1533], ["O", 0.7634, 0.7281, 0.3379], ["O", 0.614, 0.9385, 0.366], ["P", 0.8561, 0.9524, 0.1858], ["O", 0.3107, 0.3216, 0.3675], ["P", 0.57, 0.4613, 0.6863], ["O", 0.1852, 0.9989, 0.371], ["O", 0.2808, 0.4066, 0.5469]]}, "structure_after_r2scan": {"lattice_angstrom": [[11.793, 0.023, -0.442], [0.023, 13.58, 0.253], [-0.442, 0.253, 11.285]], "sites_fractional": [["O", 0.0841, 0.9597, 0.6747], ["O", 0.6816, 0.3311, 0.6852], ["O", 0.8592, 0.964, 0.9354], ["O", 0.092, 0.9492, 0.108], ["O", 0.7758, 0.1689, 0.7415], ["O", 0.0852, 0.7785, 0.0198], ["O", 0.5886, 0.1623, 0.8342], ["O", 0.8106, 0.4325, 0.5234], ["P", 0.6256, 0.255, 0.3102], ["O", 0.3899, 0.3065, 0.7854], ["P", 0.8037, 0.2822, 0.6941], ["O", 0.3774, 0.0924, 0.6606], ["O", 0.0058, 0.7269, 0.6085], ["Ta", 0.7647, 0.5731, 0.5137], ["O", 0.5301, 0.1685, 0.0539], ["O", 0.8215, 0.2558, 0.561], ["P", 0.6596, 0.1187, 0.7375], ["O", 0.8388, 0.8874, 0.3161], ["O", 0.6848, 0.5175, 0.6519], ["O", 0.4816, 0.0093, 0.4671], ["P", 0.1565, 0.3396, 0.3487], ["P", 0.5317, 0.5939, 0.3319], ["P", 0.1562, 0.7067, 0.3179], ["O", 0.2077, 0.0928, 0.0239], ["O", 0.6845, 0.3296, 0.4018], ["O", 0.6335, 0.8354, 0.8645], ["P", 0.1012, 0.0413, 0.0145], ["O", 0.2566, 0.9249, 0.5606], ["O", 0.7946, 0.6189, 0.13], ["O", 0.7187, 0.8573, 0.1243], ["P", 0.8907, 0.7537, 0.6684], ["O", 0.8964, 0.3249, 0.7639], ["O", 0.3054, 0.1427, 0.428], ["O", 0.7763, 0.132, 0.9918], ["O", 0.5826, 0.0039, 0.958], ["O", 0.9886, 0.0975, 0.0205], ["P", 0.2704, 0.4443, 0.4707], ["O", 0.4865, 0.4955, 0.2808], ["O", 0.5922, 0.5762, 0.4527], ["P", 0.5985, 0.936, 0.849], ["O", 0.6759, 0.0064, 0.7682], ["O", 0.4074, 0.093, 0.8856], ["O", 0.6093, 0.6362, 0.2362], ["O", 0.9126, 0.7816, 0.79], ["P", 0.1717, 0.1325, 0.4018], ["P", 0.3896, 0.736, 0.4386], ["P", 0.5329, 0.4353, 0.1686], ["O", 0.3282, 0.5353, 0.4448], ["O", 0.9336, 0.829, 0.1441], ["O", 0.8423, 0.8429, 0.5805], ["Ta", 0.7473, 0.8425, 0.4391], ["O", 0.2351, 0.6693, 0.9346], ["P", 0.5317, 0.9112, 0.4386], ["P", 0.137, 0.9558, 0.5371], ["O", 0.4284, 0.8446, 0.397], ["O", 0.6593, 0.4726, 0.164], ["O", 0.9293, 0.5871, 0.4931], ["O", 0.8599, 0.0047, 0.15], ["O", 0.5045, 0.428, 0.6564], ["O", 0.0559, 0.7059, 0.401], ["O", 0.6316, 0.4421, 0.8532], ["O", 0.5992, 0.1316, 0.6167], ["P", 0.7236, 0.5704, 0.2122], ["P", 0.1458, 0.935, 0.7949], ["O", 0.0493, 0.9109, 0.4596], ["O", 0.1324, 0.0775, 0.5164], ["O", 0.2666, 0.9853, 0.7989], ["O", 0.6091, 0.8635, 0.5408], ["O", 0.1312, 0.2417, 0.4254], ["O", 0.2601, 0.745, 0.4014], ["P", 0.2133, 0.7714, 0.9555], ["O", 0.0813, 0.9857, 0.8881], ["O", 0.1611, 0.8255, 0.8204], ["O", 0.1359, 0.4264, 0.4408], ["O", 0.175, 0.6228, 0.2477], ["O", 0.1138, 0.3457, 0.2262], ["O", 0.901, 0.3239, 0.37], ["O", 0.4286, 0.7066, 0.5586], ["P", 0.5318, 0.1139, 0.9487], ["O", 0.1416, 0.5894, 0.5682], ["O", 0.2828, 0.8492, 0.011], ["P", 0.0392, 0.6428, 0.5245], ["O", 0.5333, 0.2027, 0.3845], ["P", 0.38, 0.0321, 0.7732], ["O", 0.809, 0.6664, 0.6399], ["O", 0.5463, 0.3279, 0.2274], ["O", 0.4363, 0.2724, 0.5745], ["O", 0.4372, 0.6739, 0.3321], ["O", 0.1297, 0.8082, 0.241], ["P", 0.0595, 0.8401, 0.1236], ["P", 0.8571, 0.05, 0.0102], ["Ta", 0.4504, 0.1474, 0.5069], ["P", 0.4073, 0.3486, 0.6687], ["O", 0.7684, 0.5388, 0.3384], ["P", 0.8159, 0.3388, 0.4529], ["O", 0.4733, 0.9498, 0.7753], ["O", 0.7013, 0.1886, 0.2578], ["O", 0.4565, 0.4436, 0.0637], ["O", 0.7404, 0.7132, 0.424], ["O", 0.6144, 0.9174, 0.3406], ["P", 0.8241, 0.8959, 0.1765], ["O", 0.2933, 0.3561, 0.3819], ["P", 0.6292, 0.4374, 0.7258], ["O", 0.1387, 0.0926, 0.2876], ["O", 0.2972, 0.4012, 0.6026]]}, "run_times": ["r²SCAN and HSE06 on the channel's crystal in our DFT code (4 atoms): 11 s on 16 vCPUs (Intel Xeon).", "melt, quench and vibrations of the glass with PET-MAD, 6 runs (105 atoms): 2,203 to 3,036 s each on 4 vCPUs (AMD EPYC).", "r²SCAN relaxation of the glass in our DFT code, 6 runs (105 atoms): 554 to 1,867 s each on 16 vCPUs (AMD EPYC, Intel Xeon).", "levels of the glass in our DFT code, once with HSE06 and twice with dielectric-dependent PBE0, 6 runs (105 atoms): 266 to 428 s each on 16 vCPUs (AMD EPYC).", "melt and quench of the insulator on the channel with PET-MAD, 10 runs (289 atoms): 848 to 1,522 s each on 16 vCPUs (AMD EPYC, Intel Xeon).", "r²SCAN relaxation of the stack in our DFT code, 10 runs (379 atoms): 625 to 2,402 s each on 16 vCPUs (AMD EPYC, Intel Xeon)."]}